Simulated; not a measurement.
{"formula": "Hf2Fe3Si", "space_group": "P6_3/mmc", "property": "magnetocrystalline anisotropy and orbital moments", "method": {"name": "r²SCAN with spin–orbit coupling, in the projected form, by second variation, summed by tetrahedra, without the spins' canting", "program": "dft", "known_error": "On 20 ferromagnetic metals in our tests, given their measured structures and orders, it had the measured easy direction for 16 and the anisotropy constant within a factor of two for 10, but another order can reverse its sign. r²SCAN has no unique form for spins that can tilt. On 60 random magnets with small cells, in the DFT code but with smearing, older PAW data and coarser k-meshes, the spin–orbit part in its multicollinear form, which we trust less, differed from the projected form's by a median of 21%, and had the other sign for 6."}, "notes": ["With so heavy an element, second variation can be a third off a self-consistent result.", "The anisotropy is for 0 K, and includes the dipolar energy. We haven't tested the orbital moments against measurements.", "The remaining notes are on the crystal's structure and ground state.", "r²SCAN can give a metal moments that are too large, or that the real one lacks, and can choose the wrong order."], "values": {"anisotropy_constant_MJ_per_m3": -2.62, "anisotropy_energy_meV_per_magnetic_atom": -0.46, "easy_plane_at_right_angles_to": "c", "direction_is_clear_of_the_k_point_error": true, "field_that_turns_it_out_of_the_plane_T": 11, "spin_magnetisation_T": 0.61, "orbital_moments_μB": {"spins along c": {"Hf": -0.039, "Fe": 0.054, "Si": -0.001}, "spins along a": {"Hf": -0.047, "Fe": 0.07, "Si": -0.004}}}, "structure": {"cell": {"a": 4.936, "c": 8.052}, "sites": [["Hf", "4f", "1/3", "2/3", 0.0636], ["Fe", "6h", 0.8303, 0.6606, 0.25], ["Si", "2a", 0, 0, 0]], "relaxed_in": "r²SCAN", "starting_structure": "a calculated one from the Materials Project"}, "ground_state": {"method": "r²SCAN", "program": "dft", "energy_above_hull_meV_per_atom": 0, "magnetic_order": "ferromagnetic"}, "notes_on_the_results": {"notes": ["Spin–orbit coupling is added to the collinear state by second variation. In r²SCAN the spin moments within atomic spheres are Hf −0.45, Fe 2.09, Si −0.04 μB. The magnetic atoms are taken to be those of Fe.", "The spins lie in the plane at right angles to c. Along c they cost 0.46 meV per magnetic atom more, so K = −2.62 MJ/m³, to within about 0.07 from the k-points and how they are summed.", "In meV per magnetic atom, the energy along a less that along c is made of −0.42 from spin–orbit coupling in second variation with smearing, −0.01 from removing the smearing and −0.04 from the dipolar fields between the atoms (without a sample's shape). Half the change in each element's spin–orbit energy is Hf −0.34, Fe −0.02, Si +0.00. That splits what two elements cause together equally between them, and would add up to the first part if second order were exact.", "Orbital moments are means over a site's atoms, projected on orthogonalised (Löwdin) atomic orbitals, in second variation, and positive where parallel to the atom's spin.", "As a magnet it has no easy axis, and so no magnetic hardness.", "The dipolar part is summed over the spin density of the run without spin–orbit coupling. It leaves out each atom's field on itself, taking an atom to be all the points that lie nearest to it.", "In its projected form, r²SCAN sees the spin density only along the direction that is being tested, so a tilt of the spins away from that direction has no exchange field. Symmetry lets the spins cant when they lie along some of these directions. The projected form leaves out the energy of that canting, which can exceed the whole anisotropy, and reverse its sign.", "The finest k-mesh has 2,560 points. The directions' energies are summed on it by tetrahedra, which have no smearing but converge more slowly with the k-mesh. The density, the spin and orbital moments and the elements' shares have a Gaussian smearing of 0.1 eV. The PAW data and the cutoff, of 561 eV, are the defaults of the DFT code."]}, "run_times": {"this_property": ["r²SCAN single point (12 atoms, 320 k-points, spin-polarised): 26 s on 4 vCPUs (Intel Xeon).", "NumPy and SciPy, dipolar sum over the spin density: 7 s on 4 vCPUs (Intel Xeon).", "r²SCAN single point with force-theorem magnetic anisotropy, continued from the converged state (12 atoms, 320 k-points, 2,560-point k-mesh for the non-self-consistent bands, spin-polarised): 5.0 min on 4 vCPUs (Intel Xeon).", "Together these used 22 vCPU-minutes."]}}